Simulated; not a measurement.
{"formula": "Sc2FePtC", "space_group": "P4/mmm", "property": "optical response and colour of a metal", "method": {"name": "r²SCAN", "program": "dft", "known_error": "In our tests on 21 metals, its reflectance near 633 nm missed the measured one by 4 percentage points in the median, but by 19 to 28 in copper, TiN and AuAl₂, and in an earlier test by 38 in VN."}, "notes": ["The spectrum is that of independent particles, without local fields or spin–orbit coupling. The free electrons' damping isn't calculated, but taken as 0.1 eV. The transitions between bands are smeared by 0.1 eV, and their lifetimes, which would smooth peaks and dips, are left out.", "A reflectance is a flat surface's at normal incidence, and the colour is that of its mirror reflection in daylight. They and ε are means over polarisations. The film is free-standing and has that mean ε, and the sunlight is AM1.5G. The sphere is far smaller than the wavelength, and a value for a range is a mean over photon energy.", "These are the figures of the magnetic order that is given, and can change much with that order. The plasma energy and colour can be far off if the moments are false.", "The lowest plasmon is taken as the first energy at which ε₁ rises through zero with an ε₂ under 2, or under 5 if that zero is sharp. The strongest peak of energy loss can lie far higher. Over 8 eV ε₁ often grazes zero, so the plasmon can be many eV wide, and another zero could have counted. Its energy hasn't been tested against measurement.", "The remaining notes are on the crystal's structure and ground state.", "r²SCAN puts the magnetic metals Cr, Fe and Co too low in energy beside many of their compounds, so one that has been made can seem unstable, most of all where that element is among its competing phases.", "r²SCAN can give a metal moments that are too large, or that the real one lacks, and can choose the wrong order."], "values": {"unscreened_plasma_energy_of_free_electrons_eV": 4.12, "least_unscreened_plasma_energy_over_polarisations_eV": 3.59, "polarisation_of_plasmon_and_onset": "along c", "lowest_plasmon_eV": 9.2, "interband_onset_eV": null, "reflectance_percent": {"450 nm": 44, "550 nm": 45, "633 nm": 44, "650 nm": 45}, "permittivity_at_633_nm": {"ε1": 2.5, "ε2": 14}, "interband_ε2": {"0.5 eV": 33, "0.75 eV": 29, "1 eV": 31, "1.25 eV": 20, "1.5 eV": 15, "2 eV": 14, "3 eV": 11, "5 eV": 8.1}, "colour_CIELAB": {"L*": 73, "a*": -1, "b*": 1, "C*": 2}, "sunlight_absorbed_by_an_opaque_piece_percent": 46, "daylight_through_a_10_nm_film_percent": 30, "width_of_hyperbolic_range_eV": 0.0, "absorption_of_a_small_sphere_in_water_um2_per_um3": {"400 to 700 nm": 17, "700 to 1350 nm": 7.7}, "mean_interband_ε2_from_800_to_2500_nm": 25}, "structure": {"cell": {"a": 4.542, "c": 3.643}, "sites": [["Sc", "2e", 0, 0.5, 0.5], ["Fe", "1a", 0, 0, 0], ["Pt", "1c", 0.5, 0.5, 0], ["C", "1b", 0, 0, 0.5]], "relaxed_in": "r²SCAN", "starting_structure": "a calculated one from the Alexandria database"}, "ground_state": {"method": "r²SCAN", "program": "dft", "energy_above_hull_meV_per_atom": 55, "magnetic_order": "antiferromagnetic"}, "notes_on_the_results": {"notes": ["The free electrons' plasma energy is 4.12 eV (3.6 across c and 5.0 along c). The plasmon is given for light polarised along c, where the crystal conducts best. That polarisation's ε₁ first rises through zero at 1.23 eV, but with an ε₂ of 19 that is too damped to count as a plasmon. The lowest zero that is sharp, or has little loss, is the plasmon at 9.20 eV.", "For light polarised along c, the ε₂ of the transitions between bands is already over 1 at 0.3 eV, the lowest energy that is looked at, so no onset is given. A clear window, in which it stays under 1 just above the plasmon, is looked for only where the plasmon lies under 5 eV.", "At 633 nm, depending on the polarisation, it reflects 41% across c and 50% along c, a contrast of 8 points by the unrounded values.", "The absorption of a small sphere of it in water has no strong, clear peak between 0.5 and 5 eV, but rises to 54 μm² per μm³ by 5 eV. The sphere's plasmon needs ε₁ near −3.5 and a small ε₂.", "From 2.69 eV to 4.04 eV, ε₁ is negative for one polarisation and positive for another, and that is the widest of several such stretches. But to count as hyperbolic it has to be larger in size than ε₂ in both, and no such range is 0.05 eV wide. Within that stretch it comes nearest at 3.08 eV, where ε is 4.1 + 9.5i across c and −4.4 + 15i along c."]}, "run_times": {"this_property": ["r²SCAN single point with independent-particle optics (10 atoms, 640 k-points, 320-point k-mesh for the optics, 149 bands, k·p interpolation between the k-points, spin-polarised): 51 s on 16 vCPUs (AMD EPYC)."]}}